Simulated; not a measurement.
{"formula": "Y2AlS", "space_group": "Cmcm", "property": "optical response and colour of a metal", "method": {"name": "r²SCAN", "program": "dft", "known_error": "In our tests on 21 metals, its reflectance near 633 nm missed the measured one by 4 percentage points in the median, but by 19 to 28 in copper, TiN and AuAl₂, and in an earlier test by 38 in VN."}, "notes": ["The spectrum is that of independent particles, without local fields or spin–orbit coupling. The free electrons' damping isn't calculated, but taken as 0.1 eV. The transitions between bands are smeared by 0.1 eV, and their lifetimes, which would smooth peaks and dips, are left out.", "A reflectance is a flat surface's at normal incidence, and the colour is that of its mirror reflection in daylight. They and ε are means over polarisations. The film is free-standing and has that mean ε, and the sunlight is AM1.5G. The sphere is far smaller than the wavelength, and a value for a range is a mean over photon energy.", "The lowest plasmon is taken as the first energy at which ε₁ rises through zero with an ε₂ under 2, or under 5 if that zero is sharp. The strongest peak of energy loss can lie far higher. Over 8 eV ε₁ often grazes zero, so the plasmon can be many eV wide, and another zero could have counted. Its energy hasn't been tested against measurement."], "values": {"unscreened_plasma_energy_of_free_electrons_eV": 3.14, "least_unscreened_plasma_energy_over_polarisations_eV": 2.48, "polarisation_of_plasmon_and_onset": "along c", "lowest_plasmon_eV": 13.13, "interband_onset_eV": null, "reflectance_percent": {"450 nm": 35, "550 nm": 45, "633 nm": 49, "650 nm": 49}, "permittivity_at_633_nm": {"ε1": -2.5, "ε2": 11}, "interband_ε2": {"0.5 eV": 40, "0.75 eV": 39, "1 eV": 30, "1.25 eV": 21, "1.5 eV": 16, "2 eV": 10, "3 eV": 4.9, "5 eV": 6.8}, "plasmonic_quality_−ε1/ε2_at_633_nm": 0.24, "colour_CIELAB": {"L*": 73, "a*": 0, "b*": 12, "C*": 12}, "sunlight_absorbed_by_an_opaque_piece_percent": 47, "daylight_through_a_10_nm_film_percent": 44, "width_of_hyperbolic_range_eV": 0.0, "absorption_of_a_small_sphere_in_water_um2_per_um3": {"400 to 700 nm": 30, "700 to 1350 nm": 8.5}, "mean_interband_ε2_from_800_to_2500_nm": 29}, "structure": {"cell": {"a": 4.033, "b": 22.274, "c": 4.114}, "sites": [["Y", "4c", 0, 0.0723, 0.25], ["Y", "4c", 0, 0.3161, 0.25], ["Al", "4c", 0, 0.4623, 0.25], ["S", "4c", 0, 0.194, 0.25]], "relaxed_in": "r²SCAN", "starting_structure": "a calculated one from the Alexandria database"}, "ground_state": {"method": "r²SCAN", "program": "dft", "energy_above_hull_meV_per_atom": 2, "magnetic_order": "none"}, "notes_on_the_results": {"notes": ["The free electrons' plasma energy is 3.14 eV (3.2 along a, 2.5 along b and 3.6 along c). The plasmon is given for light polarised along c, where the crystal conducts best. That polarisation's ε₁ first rises through zero at 2.58 eV, but with an ε₂ of 5.2 that is too damped to count as a plasmon. The lowest zero that is sharp, or has little loss, is the plasmon at 13.13 eV.", "Up to 8 eV, the mean ε₂ of the transitions between bands has a local peak of 7.6 at 5.3 eV. For light polarised along c, the ε₂ of the transitions between bands is already over 1 at 0.3 eV, the lowest energy that is looked at, so no onset is given. A clear window, in which it stays under 1 just above the plasmon, is looked for only where the plasmon lies under 5 eV.", "At 633 nm, by axis, ε is 0.04 + 10i along a, −5.1 + 12i along b and −2.4 + 9.9i along c. Depending on the polarisation, it reflects 43% along a, 56% along b and 48% along c, a contrast of 13 points.", "Between 0.5 and 5 eV, a small sphere of it in water absorbs with its most prominent peak at 2.96 eV, where its cross-section for each volume is 40 μm² per μm³ and ε is −0.66 + 5.0i for the polarisation that absorbs most. The sphere's plasmon needs ε₁ near −3.5 and a small ε₂.", "From 6.57 eV to 7.78 eV, ε₁ is negative for one polarisation and positive for another, and that is the widest of several such stretches. But to count as hyperbolic it has to be larger in size than ε₂ in both, and no such range is 0.05 eV wide. Within that stretch it comes nearest at 7.15 eV, where ε is −0.87 + 7.6i along a, 0.60 + 4.8i along b and −0.78 + 6.4i along c."]}, "run_times": {"this_property": ["r²SCAN single point with independent-particle optics (8 atoms, 432 k-points, 73 empty bands): 11 min on 4 vCPUs (AMD EPYC)."]}}